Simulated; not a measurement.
{"formula": "Ca2MgMoO6", "space_group": "C2/m", "property": "electric field gradients and quadrupole couplings", "method": {"name": "r²SCAN", "program": "dft", "known_error": "In our tests on 74 crystals, 83 quadrupole couplings of various elements lay typically 10% from the measured ones, and within 25% four times in five, though small ones can be far off."}, "notes": ["The gradients are for atoms at rest. Vzz is the tensor's principal value of largest size. A coupling is the size of eQVzz/h, for the isotope's tabulated quadrupole moment Q (Stone, IAEA, INDC(NDS)-0833, 2021). A site's number counts its element's sites in the structure's order.", "The remaining notes are on the crystal's structure and ground state.", "The gap in r²SCAN is typically 20 to 30% too narrow, by our tests."], "caution": "Some of these results are doubtful; see the notes after them.", "values": {"sites": {"Ca": {"Vzz_1e21_V_per_m2": -2.58, "asymmetry": 0.47, "isotope": "43Ca", "quadrupole_coupling_size_MHz": 2.55, "highest_NQR_line_MHz": 0.534}, "Mg": {"Vzz_1e21_V_per_m2": -0.43, "asymmetry": 0.91, "Vzz_axis": "at 44° to its shortest bond (to O)", "isotope": "25Mg", "quadrupole_coupling_size_MHz": 2.09, "highest_NQR_line_MHz": 0.561}, "Mo": {"Vzz_1e21_V_per_m2": 1.86, "asymmetry": 0.9, "isotope": "95Mo", "quadrupole_coupling_size_MHz": 0.99, "highest_NQR_line_MHz": 0.266}, "O1": {"Vzz_1e21_V_per_m2": -1.25, "asymmetry": 0.27, "isotope": "17O", "quadrupole_coupling_size_MHz": 0.774, "highest_NQR_line_MHz": 0.229}, "O2": {"Vzz_1e21_V_per_m2": -0.77, "asymmetry": 0.92, "isotope": "17O", "quadrupole_coupling_size_MHz": 0.475, "highest_NQR_line_MHz": 0.128}}}, "structure": {"cell": {"a": 9.425, "b": 5.474, "c": 5.479, "beta": 125.19}, "sites": [["Ca", "4i", 0.2498, 0, 0.7332], ["Mg", "2a", 0, 0, 0], ["Mo", "2d", 0, 0.5, 0.5], ["O", "4i", 0.2617, 0, 0.1668], ["O", "8j", 0.052, 0.2561, 0.312]], "relaxed_in": "r²SCAN", "starting_structure": "a calculated one from the Alexandria database"}, "ground_state": {"method": "r²SCAN", "program": "dft", "energy_above_hull_meV_per_atom": 20, "magnetic_order": "none"}, "notes_on_the_results": {"notes": ["Where the asymmetry is near 1, Vzz's sign and axis say little.", "The remaining notes are on the crystal's structure and ground state.", "Another structure of this formula, one from Alexandria in space group P2_1/c, lies 20 meV per atom below the crystal."]}, "run_times": {"this_property": ["r²SCAN single point with electric field gradients (10 atoms, 7×7×7 k-mesh): 11 s on 4 vCPUs (AMD EPYC)."]}}